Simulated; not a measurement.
{"formula": "CaAu4Si", "space_group": "Cmcm", "property": "electric field gradients and quadrupole couplings", "method": {"name": "r²SCAN", "program": "dft", "known_error": "These runs use's own PAW data, which differ from the ground state's."}, "notes": ["The gradients are for atoms at rest. Vzz is the tensor's principal value of largest size. A coupling is the size of eQVzz/h, for the isotope's tabulated quadrupole moment Q (Stone, IAEA, INDC(NDS)-0833, 2021). A site's number counts its element's sites in the structure's order.", "Spin–orbit coupling is left out, which can move the gradients at and beside Au. In our tests it moved some heavy elements' by next to nothing, and Bi's in Bi₂Se₃ by over half."], "caution": "Some of these results are doubtful; see the notes after them.", "structure": {"cell": {"a": 4.204, "b": 15.858, "c": 6.881}, "sites": [["Ca", "4c", 0, 0.3867, 0.25], ["Au", "4a", 0, 0, 0], ["Au", "4c", 0, 0.5737, 0.25], ["Au", "8f", 0, 0.1799, 0.0463], ["Si", "4c", 0, 0.7368, 0.25]], "relaxed_in": "r²SCAN", "starting_structure": "a calculated one from the Alexandria database"}, "values": {"sites": {"Ca": {"Vzz_1e21_V_per_m2": -0.73, "asymmetry": 0.59, "isotope": "43Ca", "quadrupole_coupling_size_MHz": 0.723, "highest_NQR_line_MHz": 0.149}, "Au1": {"Vzz_1e21_V_per_m2": 15.2, "asymmetry": 0.84, "Vzz_axis": "at 68° to its shortest bond (to Au)", "isotope": "197Au", "quadrupole_coupling_size_MHz": 201, "highest_NQR_line_MHz": 112}, "Au2": {"Vzz_1e21_V_per_m2": 6.44, "asymmetry": 0.17, "Vzz_axis": "along c", "isotope": "197Au", "quadrupole_coupling_size_MHz": 85.2, "highest_NQR_line_MHz": 42.8}, "Au3": {"Vzz_1e21_V_per_m2": -16.1, "asymmetry": 0.19, "Vzz_axis": "along c", "isotope": "197Au", "quadrupole_coupling_size_MHz": 212, "highest_NQR_line_MHz": 107}, "Si": {"Vzz_1e21_V_per_m2": 1.22, "asymmetry": 0.66}}}, "ground_state": {"method": "r²SCAN", "program": "dft", "energy_above_hull_meV_per_atom": 81, "magnetic_order": "none"}, "notes_on_the_results": {"notes": ["By Löwdin's projections in the DFT code, Au1's d orbitals hold 9.74 electrons, and dxy + dx²−y² − (dxz + dyz)/2 − dz² is −0.02, with z along the axis of Vzz; Au2's d orbitals hold 9.72 electrons, and dxy + dx²−y² − (dxz + dyz)/2 − dz² is −0.04, with z along the axis of Vzz; Au3's d orbitals hold 9.63 electrons, and dxy + dx²−y² − (dxz + dyz)/2 − dz² is +0.07, with z along the axis of Vzz. These counts move charge from anions to cations, so they compare only between sites with like neighbours, and to about 0.03 electron. A positive imbalance makes Vzz more positive, but uneven p orbitals, which aren't counted, often outweigh it.", "The gradient at Au1, Au2 and Au3 is less sure than the known error says. Those of linear gold(I) were 11 to 38% too small, and those of square-planar gold(III) up to 1.9 mm/s off, most of all where the measured one is near zero.", "At Ca and Si, a coarser mesh of k-points may change the gradient by up to a quarter, or by 0.04 × 10²¹ V/m² where it is small.", "Where the asymmetry is near 1, Vzz's sign and axis say little."]}, "run_times": {"this_property": ["r²SCAN single point with electric field gradients (12 atoms, 800 k-points): 74 s on 4 vCPUs (Intel Xeon).", "r²SCAN single point with electric field gradients on a coarser k-mesh as a check (12 atoms, 384 k-points): 19 s on 4 vCPUs (AMD EPYC).", "r²SCAN single point (12 atoms, 384 k-points): 93 s on 4 vCPUs (Intel Xeon).", "Together these used 12 vCPU-minutes."]}}